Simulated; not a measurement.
{"formula": "CdC2O4·3H2O", "space_group": "P-1", "property": "electronic permittivity and Born charges", "method": {"name": "HSE06 perturbation theory, with the ions held, on the structure from r²SCAN+rVV10", "program": "dft", "known_error": "In our tests of HSE06 on 19 crystals without moments, the electronic permittivity was typically 2% from the measured one, and at worst 35% too low, but no tested crystal was molecular or hydrogen-bonded."}, "notes": ["The indices and the reflectance, at normal incidence, hold well below the gap and above the vibrations, and the polarisability is by Clausius and Mossotti's relation. A single permittivity is a mean over directions, and the single index and the reflectance follow from the mean electronic permittivity. The principal indices are listed lowest first, and the birefringence is their spread.", "Tensors have x along a and y in the plane of a and b, and a Born tensor is that of the atom at its site's listed position, with a row for each direction of the field. An element's sites are numbered in the structure's order.", "The structure's stability wasn't tested in HSE06.", "The remaining notes are on the crystal's structure and ground state.", "The gap in r²SCAN+rVV10 is typically 20 to 30% too narrow, by our tests."], "structure": {"cell": {"a": 5.98, "b": 6.501, "c": 8.352, "alpha": 74.53, "beta": 73.57, "gamma": 80.72}, "sites": [["Cd", "2i", 0.0497, 0.2978, 0.2049], ["H", "2i", 0.0379, 0.8887, 0.1445], ["H", "2i", 0.2405, 1.0093, 0.5678], ["H", "2i", 0.2815, 0.9023, 0.1683], ["H", "2i", 0.3969, 0.8386, 0.6808], ["H", "2i", 0.388, 0.7619, 0.4148], ["H", "2i", 0.3986, 0.3041, 0.722], ["C", "2i", 0.0592, 0.3961, 0.5486], ["C", "2i", 0.4325, 0.584, 0.9414], ["O", "2i", 0.0875, 0.3937, 0.6928], ["O", "2i", 0.1183, 0.2423, 0.4771], ["O", "2i", 0.1581, -0.0133, 0.1135], ["O", "2i", 0.2215, 0.5566, 0.9622], ["O", "2i", 0.2868, 0.8551, 0.6087], ["O", "2i", 0.4318, 0.7231, 0.3034], ["O", "2i", 0.459, 0.2673, 0.1641]], "relaxed_in": "r²SCAN+rVV10", "starting_structure": "a measured one from the Crystallography Open Database"}, "values": {"electronic_permittivity": 2.43, "refractive_index": 1.56, "principal_refractive_indices": [1.539, 1.554, 1.582], "birefringence": 0.043, "reflectance_below_the_gap": 0.048, "electronic_polarisability_Å3_per_formula_unit": 11.5, "electronic_permittivity_tensor": [[2.46, -0.01, 0.04], [-0.01, 2.38, -0.03], [0.04, -0.03, 2.45]], "born_charges_e": [{"site": "Cd", "mean": 2.5, "tensor": [[2.67, 0.08, -0.05], [0.21, 2.32, 0.15], [-0.14, 0.13, 2.51]]}, {"site": "H1", "mean": 0.48, "tensor": [[0.43, 0.02, -0.02], [0.16, 0.45, -0.08], [-0.05, -0.12, 0.55]]}, {"site": "H2", "mean": 0.7, "tensor": [[0.43, -0.28, 0.05], [-0.41, 1.25, -0.43], [0.06, -0.31, 0.42]]}, {"site": "H3", "mean": 0.62, "tensor": [[0.78, -0.24, 0.3], [-0.33, 0.52, -0.21], [0.27, -0.2, 0.55]]}, {"site": "H4", "mean": 0.64, "tensor": [[0.74, -0.13, 0.38], [-0.27, 0.33, -0.24], [0.48, -0.18, 0.85]]}, {"site": "H5", "mean": 0.55, "tensor": [[0.32, 0, -0.1], [0.01, 0.51, 0.24], [-0.06, 0.29, 0.81]]}, {"site": "H6", "mean": 0.5, "tensor": [[0.78, -0.13, -0.01], [-0.11, 0.39, 0.05], [0.11, 0, 0.34]]}, {"site": "C1", "mean": 1.51, "tensor": [[0.74, 0.05, 0.48], [0.09, 1.77, 0.8], [0.54, 0.89, 2.01]]}, {"site": "C2", "mean": 1.54, "tensor": [[2.39, 0.57, -0.6], [0.36, 0.96, -0.51], [-0.68, -0.69, 1.26]]}, {"site": "O1", "mean": -1.41, "tensor": [[-1.1, 0.02, -0.42], [-0.15, -1.21, -0.5], [-0.57, -0.25, -1.94]]}, {"site": "O2", "mean": -1.4, "tensor": [[-0.74, 0.05, -0.23], [0.27, -2.09, -0.21], [-0.19, -0.72, -1.38]]}, {"site": "O3", "mean": -1.05, "tensor": [[-1.04, 0.15, -0.14], [0.08, -1.22, -0.05], [-0.11, 0.05, -0.9]]}, {"site": "O4", "mean": -1.49, "tensor": [[-2.56, -0.07, -0.02], [-0.23, -0.76, 0.21], [0.38, 0.31, -1.16]]}, {"site": "O5", "mean": -1.27, "tensor": [[-1.17, 0.15, -0.03], [0.23, -1.27, 0.28], [-0.16, 0.11, -1.36]]}, {"site": "O6", "mean": -1.03, "tensor": [[-1.08, 0.19, 0], [0.17, -0.96, -0.02], [-0.1, -0.03, -1.06]]}, {"site": "O7", "mean": -1.37, "tensor": [[-1.59, -0.44, 0.42], [-0.09, -1.0, 0.54], [0.21, 0.71, -1.51]]}]}, "ground_state": {"method": "r²SCAN+rVV10", "program": "dft", "energy_above_hull_meV_per_atom": 37, "magnetic_order": "none"}, "notes_on_the_results": {"notes": ["Light that passes straight through the layers has indices of 1.551 and 1.576, which differ by 0.025."]}, "run_times": {"this_property": ["HSE06 single point (32 atoms, 12 k-points): 18 s on 16 vCPUs (Intel Xeon).", "HSE06 DFPT permittivity and Born charges with their ground state (32 atoms, 12 k-points, further k-points of its own for the field's response): 2.0 min on 16 vCPUs (Intel Xeon).", "Together these used 37 vCPU-minutes."]}}